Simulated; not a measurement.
{"formula": "NiSi", "space_group": "P2_13", "property": "phonon-limited electrical resistivity", "method": {"name": "Harmonic phonons and their coupling to the electrons by linear response in r²SCAN, without spin–orbit coupling, and then the Boltzmann equation, whose result our own script scales to the converged plasma energy", "program": "dft", "known_error": "In our tests it gave 0.35 to 1.6 times the measured resistivities of 37 compounds, and typically 0.85 times."}, "notes": ["The mesh of phonons stands for a supercell 13 Å wide. The electrons' smearing of 0.4 eV, with which the phonons were calculated, can hide a weak charge-density wave. For the sums over the Fermi surface, the phonons and their coupling were interpolated onto a much denser mesh.", "The wire is a square one along an edge of the cubic cell, whose walls scatter every electron diffusely. Wires in other directions may differ: in our two tests on cubic metals, they gave up to 7% more in NiAl, and about twice as much in ReO₃.", "In our tests on 20 superconductors, λ in r²SCAN was typically 1.5 times the value inferred from experiment.", "The remaining notes are on the crystal's structure and ground state.", "The measured crystal that matches it was made under high pressure, and may be only metastable at normal pressure.", "A real form can lie above another if it is made at high pressure or temperature. DFT can also misrank two forms, as r²SCAN puts rutile above anatase, and hcp Co above bcc."], "caution": "Some of these results are doubtful; see the notes after them.", "structure": {"cell": {"a": 4.464}, "sites": [["Ni", "4a", 0.1013, 0.1013, 0.1013], ["Si", "4a", 0.4031, 0.4031, 0.4031]], "relaxed_in": "r²SCAN", "starting_structure": "a measured one from the Crystallography Open Database"}, "values": {"resistivity_300K_microohm_cm": 36, "resistivity_rise_300K_percent_per_K": 0.37, "resistivity_77K_microohm_cm": 5.3, "resistivity_of_8nm_wire_along_best_of_three_axes_300K_microohm_cm": 61, "current_weighted_mean_free_path_300K_nm": 6.8, "drude_lifetime_300K_fs": 16, "electronic_thermal_conductivity_by_wiedemann_franz_300K_W_per_m_K": 21, "plasma_energy_eV": 2.9, "root_mean_square_fermi_speed_1e6_m_per_s": 0.36, "states_of_both_spins_at_fermi_level_per_eV_per_atom": 0.27, "electron_phonon_coupling_lambda": 0.24, "transport_electron_phonon_coupling": 0.26, "phonon_energy_below_which_half_of_the_transport_coupling_lies_meV": 18, "phonon_energy_below_which_half_of_the_resistivity_at_77K_lies_meV": 16}, "measured": ["Measured on NiSi (Pnma): plasma energy 3.8 eV (Drude fit to optical constants).", "Measured on NiSi (Pnma): resistivity 14 μΩ cm.", "Measured on NiSi (Pnma): resistivity 10.5 μΩ cm (298 K)."], "ground_state": {"method": "r²SCAN", "program": "dft", "energy_above_hull_meV_per_atom": 108, "magnetic_order": "none"}, "notes_on_the_results": {"notes": ["The density of states is averaged over much less than 0.1 eV, and a mean over that range differs from it.", "In μΩ cm, the resistivity is 1207 times the transport coupling, λ_tr, over the square of the plasma energy in eV, times 0.94 for how fully 300 K excites the phonons, and times 1.00 for the rest: the current favours the states that scatter least, and the bands change within kT of the Fermi level. The rise with temperature and the value at 77 K are by Ziman's formula, which at 77 K lay 10 to 80% above the full Boltzmann equation in our tests.", "The mean free path isn't scaled to the converged plasma energy, and its convergence with the mesh for the Fermi surface wasn't checked. With an eighth of the points on the mesh for the Fermi surface, the resistivity comes out 1% lower, and the wire's differs by 1%. The full mesh's density of states is within 3% of the converged one. The phonons' own mesh wasn't refined. The phonons were calculated directly at none of the wavevectors that would double the primitive cell, so an instability there could be missed.", "The remaining notes are on the crystal's structure and ground state.", "The crystal lies 108 meV per atom above another structure of this formula, a measured one (COD 2300558) in space group Pnma."]}, "run_times": {"this_property": ["r²SCAN single point, 2 runs (8 atoms): 4 s (5×5×5 k-mesh) and 9 s (1,024 k-points) on 4 vCPUs (Intel Xeon 6975P-C).", "r²SCAN relaxation (8 atoms, 432 k-points, 4 steps): 18 s on 4 vCPUs (Intel Xeon Platinum 8259CL).", "r²SCAN DFPT electron–phonon coupling with its ground state, Boltzmann resistivity and Eliashberg equations (8 atoms, 6×6×6 k-mesh, 3×3×3 q-mesh, 18×18×18 fine k- and q-mesh): 3.7 min on 60 vCPUs (AMD EPYC).", "Together these used 3.8 vCPU-hours."]}}